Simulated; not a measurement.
{"formula": "CsNaSi2O5", "space_group": "Pna2_1", "property": "orbital make-up of the electronic states", "method": {"name": "r²SCAN, with Löwdin's projections of the states", "program": "our DFT code", "known_error": "In our tests on 61 crystals, our DFT code and VASP agreed within 0.05 eV on a centre and 1 point on a share nine times in ten, but another choice of orbitals often changes a share by 10 to 60% of itself, and typically moves a centre by 0.1 eV, or by 0.3 for an early metal's d and 0.7 for a metal's p."}, "notes": ["Our DFT code projects the states on free atoms' orbitals, made orthogonal by Löwdin's method, and our own script averages over energy, so counts and shares are approximate.", "A shell's centre is the mean energy of the middle 80% of its filled states, over all its element's atoms, and its marks are the means around their 10% and 90% points. Its count includes its share of the bonds, so a formally empty shell has one too.", "What a shell has below the lowest energy that is counted, as in the 2s bands of N, O and F, is left out, so its count can be short.", "Energies are from the valence-band top, and states are counted down to −12 eV, or −17 for Cs 5p. A shell may have gaps between its marks, so its centre is a mean and needn't be a level. Weight in a distant band can pull a mark far out, and the centre too.", "The shares of the highest filled and the lowest empty state are means over any states that are degenerate with them. Those within 0.3 eV can differ, since a flatter band nearby can outweigh that state.", "The empty d shell of Cs isn't projected on, so the other atoms' shares take in part of that weight.", "These states are calculated without spin–orbit coupling, which would split Cs 5p.", "The remaining notes are on the crystal's structure and ground state.", "The gap in r²SCAN is typically 20 to 30% too narrow, by our tests."], "caution": "Some of these results are doubtful; see the notes after them.", "values": {"filled_shells": {"Cs 5p": {"electrons_per_atom": 5.9, "centre_eV": -6.22, "lower_mark_eV": -6.4, "upper_mark_eV": -5.2}, "Si 3p": {"electrons_per_atom": 0.9, "centre_eV": -4.48, "lower_mark_eV": -7.3, "upper_mark_eV": -0.8}, "O 2p": {"electrons_per_atom": 5.2, "centre_eV": -2.39, "lower_mark_eV": -6.6, "upper_mark_eV": -0.2}}, "shares_within_0.3_eV_of_the_valence_band_top_percent": {"O 2p": 94, "Si 3p": 2, "the rest": 4}, "shares_within_0.3_eV_of_the_conduction_band_bottom_percent": {"O 2p": 2, "Si 3p": 1, "the rest": 98}, "shares_of_the_highest_filled_state_percent": {"O 2p": 96, "Si 3p": 1, "the rest": 3}, "shares_of_the_lowest_empty_state_percent": {"the rest": 99}}, "structure": {"cell": {"a": 17.175, "b": 4.923, "c": 13.379}, "sites": [["Cs", "4a", 0.0172, 0.2439, 0], ["Cs", "4a", 0.2336, 0.7337, 0.3617], ["Na", "4a", 0.0959, 0.2453, 0.2688], ["Na", "4a", 0.1543, 0.739, 0.092], ["Si", "4a", 0.0255, 0.2753, 0.7198], ["Si", "4a", 0.1045, 0.7686, 0.8161], ["Si", "4a", 0.1452, 0.2224, 0.5445], ["Si", "4a", 0.2243, 0.7166, 0.641], ["O", "4a", 0.034, 0.5852, 0.7659], ["O", "4a", 0.063, 0.8078, 0.2154], ["O", "4a", 0.0655, 0.2833, 0.6085], ["O", "4a", 0.0805, 0.0854, 0.7916], ["O", "4a", 0.1171, 0.723, 0.931], ["O", "4a", 0.1325, 0.2673, 0.4296], ["O", "4a", 0.1691, 0.9057, 0.5692], ["O", "4a", 0.1874, 0.3013, 0.1452], ["O", "4a", 0.1844, 0.7084, 0.7523], ["O", "4a", 0.2159, 0.4067, 0.5944]], "relaxed_in": "r²SCAN", "starting_structure": "a measured one from the Crystallography Open Database"}, "ground_state": {"method": "r²SCAN", "program": "our DFT code", "energy_above_hull_meV_per_atom": 0, "magnetic_order": "none"}, "notes_on_the_results": {"notes": ["The highest energy at which Cs 5p holds most of the states is −5.97 eV, with no empty range between that and the next filled states.", "The rest of the states lies in shells that aren't named, such as most elements' outer s, or in no orbital, as between the atoms. At the conduction-band bottom it is so large that the named shells are a poor description. Most metals' empty p shells aren't projected on, so their neighbours' counts and shares take in part of that weight."]}, "run_times": {"this_property": ["Our DFT code, r²SCAN single point with density of states (72 atoms, 45 k-points, 220-point k-mesh for the density of states): 11 min on 16 vCPUs (AMD EPYC)."]}}